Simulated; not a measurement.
{"material": "amorphous SiO₂/largely crystalline HfO₂ with an oxide layer of 75% Dy and 25% Nb", "family": "dipole layers between amorphous silica and largely crystalline hafnia", "design": {"dopant": "Dy", "codopant": "Nb", "share": 25}, "added_cations_1e14_per_cm2": {"Dy": 5.44, "Nb": 1.81}, "method": "Learned potentials made this structure. NEP89 quenched the two films, and PET-MAD relaxed them, and then, with every mass set to 25 u, melted the middle of the stack at 5000 K, held it at 3200 K for 4.5 ps, cooled it to 1400 K in 9 ps and then to 100 K, and relaxed it. r²SCAN in our DFT code at 500 eV (PAW, Γ point, dipole correction) then relaxed it for up to 12 steps, towards 0.12 eV/Å. Atoms tagged 0 stayed where the potentials put them, and those tagged 2 moved as one body. The undoped stacks' and crystalline oxides' values were calculated beforehand in our DFT code, with the same PAW files. A threshold shift is the vacuum step of a blank, which is the same stack with a layer of HfO₂, less this stack's. The learned potential is poor for open 4f shells, so it melted Y in place of Dy, and only the DFT relaxation tells the two apart. There Dy is trivalent, with its 4f electrons held in the core, so their levels are left out of the gap.", "check_against_measurements": "This method missed its check: for six elements, differences between mean shifts were 0.32 V off, where 0.25 was allowed and predicting no change gives 0.44. That supports a large change's direction, and not its size. The other quantities are unchecked. Measured with Dy alone, in other stacks: about −0.25 V from a 1 nm cap, of which an unknown share reached the interface (Van Elshocht et al., Journal of Vacuum Science and Technology B 27, 209, 2009). No measured shift was compared for Nb.", "limits": "There is no silicon channel, gate metal or fixed charge, and the layer was put at the interface by hand. The potentials have no explicit long-range electrostatics. PET-MAD's energies favour large dipoles more than r²SCAN's do, so it probably exaggerates differences between layers. The slab's free faces can set its gap. The melt's height is fixed by an assumed volume for each oxide, which the added thickness mostly repeats.", "note": "This is one small glass. Its step scatters from glass to glass by 0.6 to 1.2 V, depending on the layer, so only the mean of many is a prediction. A state's shares are as our DFT code divides it among the atoms, and another division would give other shares.", "caution": "Some of these results are doubtful; see the notes after them.", "zero_of_the_shifts": "The blank only adds HfO₂ to HfO₂, which should shift nothing, yet its vacuum step lies 0.26 ± 0.05 V from that of the stack with no layer, for an unknown cause. So the zero of these shifts is unsure by about that much, and those from the blank were mostly more negative than the measured ones.", "threshold_shift_of_all_cells_V": {"mean": -0.32, "standard_error": 0.066, "cells": 128, "mean_from_the_stack_with_no_layer": -0.056}, "r2SCAN": {"vacuum_step_hafnia_less_silica_eV": -1.731, "slab_gap_eV": 2.907, "highest_filled_state_shares": {"O": 0.93, "Si": 0.02, "Hf": 0.01, "Dy": 0.04, "Nb": 0.0}, "lowest_empty_state_shares": {"O": 0.31, "Si": 0.0, "Hf": 0.06, "Dy": 0.0, "Nb": 0.62}, "threshold_shift_V": -0.197, "largest_force_left_eV_per_angstrom": 0.07, "dopants": {"Dy": {"effective_coordination_number": 5.14, "oxygen_bond_angstrom": 2.256, "share_of_its_oxygens_on_Si": 0.32, "share_of_its_oxygens_on_Hf": 0.71}, "Nb": {"effective_coordination_number": 5.11, "oxygen_bond_angstrom": 1.953, "share_of_its_oxygens_on_Si": 0.0, "share_of_its_oxygens_on_Hf": 1.0}}, "Si_O_Si_bridges": 42, "oxygens_on_one_Si": 11, "O_O_bonds": 0}, "structure_from_the_learned_potentials": {"cell_angstrom": [10.5, 10.5, 29.0], "elements": "O O O O Si O O Si Si Si O O Si O O O O Si Si O O O O O Si Si O Si O O O O O Si Si Si O Si Si Si Si O O O O O O Si O O O O O O O O O O Si Si Si O O Si O O Si O O O Si O O O O O Hf O O Hf O O O O Hf O O O O O O O Hf O Hf O Hf O O Hf O O Hf Hf Hf Hf O Hf Hf O O Hf O O Hf O O O O O O Hf Hf O Hf O O O O O Hf Hf Hf O O Hf O Hf O O Hf O O O Dy O Nb O Dy Dy O O O O O O Dy O O O O Dy O O Dy Nb", "tags": "1011010000011000100100010110010101111111100011011001010111101110100100012111122221221221111122111222111211122112121221212111211212122222122112221111111111111111111111", "positions_angstrom": [[4.774, 7.904, 10.333], [8.428, 9.501, 7.205], [1.408, 2.634, 9.236], [0.337, 7.968, 15.902], [6.46, 1.243, 5.728], [8.856, 7.427, 11.761], [7.334, 5.438, 5.445], [0.918, 10.482, 6.242], [5.293, 10.36, 7.973], [8.407, 6.592, 5.903], [3.147, 2.494, 5.811], [1.179, 5.425, 13.209], [8.334, 7.056, 10.307], [2.041, 4.934, 5.781], [6.105, 4.55, 7.695], [6.341, 0.931, 7.321], [5.26, 10.366, 9.585], [0.314, 2.493, 8.055], [7.405, 8.448, 7.9], [1.628, 0.09, 9.783], [0.814, 1.424, 6.965], [8.409, 8.034, 5.073], [5.873, 8.886, 7.512], [4.548, 5.384, 9.678], [0.693, 5.272, 6.649], [5.249, 9.363, 10.888], [5.355, 1.677, 11.821], [3.574, 0.929, 5.856], [9.287, 2.164, 8.448], [5.466, 2.914, 9.618], [3.861, 0.274, 7.332], [4.001, 10.004, 11.854], [2.281, 0.068, 5.344], [0.534, 9.654, 9.023], [0.034, 9.448, 15.284], [1.776, 6.498, 12.241], [6.67, 3.874, 11.877], [0.603, 6.614, 9.382], [9.136, 1.345, 9.885], [5.893, 4.875, 12.956], [3.896, 1.133, 12.164], [7.872, 6.982, 7.396], [10.147, 10.115, 5.294], [5.003, 0.852, 5.058], [6.547, 9.233, 11.763], [0.637, 8.199, 9.638], [0.218, 3.897, 7.314], [6.358, 2.579, 10.947], [2.628, 1.835, 11.437], [9.927, 5.966, 5.878], [1.153, 6.205, 7.877], [6.881, 5.785, 13.889], [7.592, 0.254, 5.068], [2.546, 7.728, 12.826], [3.555, 4.084, 7.822], [7.7, 1.734, 10.528], [5.031, 6.002, 12.128], [6.942, 6.193, 10.349], [1.392, 1.555, 10.447], [6.264, 4.364, 6.063], [5.356, 6.414, 10.595], [9.595, 10.341, 9.418], [9.54, 6.194, 9.555], [4.898, 4.13, 8.735], [10.341, 1.699, 10.974], [6.743, 2.852, 5.613], [3.355, 4.049, 6.196], [1.532, 6.14, 10.68], [0.94, 9.397, 7.446], [4.732, 4.597, 5.508], [8.635, 9.6, 5.595], [7.795, 8.368, 9.457], [4.475, 9.407, 22.126], [2.404, 3.321, 15.674], [5.891, 5.856, 18.355], [3.644, 1.169, 13.753], [4.435, 4.221, 18.552], [7.244, 0.66, 23.886], [1.946, 9.405, 21.92], [0.704, 2.407, 23.509], [7.244, 7.663, 23.898], [3.397, 2.496, 18.462], [7.244, 4.156, 23.892], [4.8, 4.161, 23.935], [4.273, 0.6, 18.424], [4.8, 7.655, 23.937], [4.479, 2.409, 22.121], [8.239, 7.573, 20.363], [8.353, 0.584, 20.216], [3.095, 4.305, 20.273], [0.525, 0.293, 19.516], [3.068, 0.52, 20.173], [5.949, 2.408, 23.515], [9.722, 9.406, 22.129], [1.338, 1.482, 15.972], [0.537, 4.434, 19.551], [6.894, 2.26, 19.917], [4.802, 0.66, 23.937], [7.195, 5.916, 21.937], [5.947, 9.407, 23.518], [3.167, 9.278, 18.243], [0.689, 7.614, 19.045], [4.243, 2.675, 15.18], [0.699, 5.908, 23.511], [9.461, 0.629, 18.286], [1.84, 9.295, 19.773], [8.348, 4.31, 20.262], [3.361, 7.657, 22.406], [5.943, 5.908, 23.518], [5.849, 4.023, 19.973], [5.755, 9.118, 14.434], [8.608, 7.659, 22.42], [8.388, 2.435, 18.513], [7.194, 9.409, 21.933], [1.878, 5.957, 19.781], [4.478, 5.909, 22.118], [10.056, 4.161, 23.939], [5.766, 9.547, 18.099], [1.997, 7.66, 23.884], [5.892, 2.015, 18.045], [9.724, 5.911, 22.125], [9.718, 7.369, 17.43], [7.07, 9.373, 19.796], [5.774, 0.59, 20.074], [3.364, 4.158, 22.403], [3.056, 7.633, 20.309], [8.57, 9.203, 18.268], [1.95, 2.41, 21.92], [8.458, 5.968, 18.433], [1.997, 4.154, 23.877], [9.496, 4.175, 18.304], [3.366, 0.658, 22.403], [8.612, 4.16, 22.418], [10.057, 0.659, 23.938], [9.726, 2.411, 22.125], [0.702, 9.405, 23.51], [8.062, 4.017, 16.49], [8.614, 0.659, 22.415], [1.997, 0.655, 23.874], [1.397, 10.157, 14.676], [4.53, 7.655, 18.321], [1.948, 5.914, 21.924], [10.055, 7.656, 23.942], [7.199, 2.413, 21.931], [6.937, 9.305, 16.22], [10.44, 5.452, 16.966], [7.153, 5.985, 19.86], [5.165, 3.954, 16.582], [6.538, 5.806, 16.098], [7.61, 8.191, 13.296], [0.096, 2.48, 14.911], [3.541, 0.938, 16.406], [4.821, 4.012, 13.804], [8.043, 0.776, 16.646], [0.347, 2.329, 17.74], [9.104, 9.426, 14.522], [0.678, 4.49, 15.079], [0.051, 10.42, 16.677], [5.85, 7.677, 19.926], [8.055, 7.415, 16.188], [5.119, 7.492, 16.478], [1.654, 2.407, 19.699], [6.16, 1.875, 15.124], [3.247, 5.932, 18.262], [3.616, 9.343, 14.114], [7.099, 2.387, 16.591]]}, "structure_after_r2SCAN": {"cell_angstrom": [10.5, 10.5, 29.0], "elements": "O O O O Si O O Si Si Si O O Si O O O O Si Si O O O O O Si Si O Si O O O O O Si Si Si O Si Si Si Si O O O O O O Si O O O O O O O O O O Si Si Si O O Si O O Si O O O Si O O O O O Hf O O Hf O O O O Hf O O O O O O O Hf O Hf O Hf O O Hf O O Hf Hf Hf Hf O Hf Hf O O Hf O O Hf O O O O O O Hf Hf O Hf O O O O O Hf Hf Hf O O Hf O Hf O O Hf O O O Dy O Nb O Dy Dy O O O O O O Dy O O O O Dy O O Dy Nb", "tags": "1011010000011000100100010110010101111111100011011001010111101110100100012111122221221221111122111222111211122112121221212111211212122222122112221111111111111111111111", "positions_angstrom": [[4.739, 7.788, 10.333], [8.428, 9.501, 7.205], [1.393, 2.614, 9.248], [0.178, 7.453, 15.959], [6.46, 1.243, 5.728], [8.828, 7.301, 11.739], [7.334, 5.438, 5.445], [0.918, 10.482, 6.242], [5.293, 10.36, 7.973], [8.407, 6.592, 5.903], [3.147, 2.494, 5.811], [1.102, 5.134, 13.2], [8.298, 6.989, 10.276], [2.041, 4.934, 5.781], [6.105, 4.55, 7.695], [6.341, 0.931, 7.321], [5.257, 10.292, 9.588], [0.314, 2.493, 8.055], [7.405, 8.448, 7.9], [1.592, 0.05, 9.785], [0.814, 1.424, 6.965], [8.409, 8.034, 5.073], [5.873, 8.886, 7.512], [4.506, 5.297, 9.748], [0.693, 5.272, 6.649], [5.212, 9.249, 10.865], [5.26, 1.534, 11.769], [3.574, 0.929, 5.856], [9.287, 2.164, 8.448], [5.424, 2.847, 9.566], [3.861, 0.274, 7.332], [3.909, 9.842, 11.77], [2.281, 0.068, 5.344], [0.508, 9.612, 9.018], [-0.127, 8.915, 15.295], [1.629, 6.267, 12.256], [6.571, 3.706, 11.862], [0.548, 6.571, 9.365], [9.102, 1.306, 9.856], [5.828, 4.668, 12.972], [3.809, 0.955, 12.092], [7.872, 6.982, 7.396], [10.147, 10.115, 5.294], [5.003, 0.852, 5.058], [6.472, 9.106, 11.792], [0.599, 8.152, 9.638], [0.218, 3.897, 7.314], [6.276, 2.437, 10.893], [2.573, 1.765, 11.435], [9.927, 5.966, 5.878], [1.153, 6.205, 7.877], [6.869, 5.498, 13.897], [7.592, 0.254, 5.068], [2.404, 7.488, 12.844], [3.555, 4.084, 7.822], [7.639, 1.63, 10.48], [5.032, 5.877, 12.184], [6.909, 6.12, 10.357], [1.341, 1.514, 10.434], [6.264, 4.364, 6.063], [5.331, 6.321, 10.645], [9.569, 10.306, 9.397], [9.482, 6.15, 9.481], [4.898, 4.13, 8.735], [10.291, 1.665, 10.961], [6.743, 2.852, 5.613], [3.355, 4.049, 6.196], [1.393, 6.01, 10.682], [0.94, 9.397, 7.446], [4.732, 4.597, 5.508], [8.635, 9.6, 5.595], [7.765, 8.325, 9.462], [4.231, 8.706, 22.115], [2.278, 2.855, 15.692], [5.696, 5.157, 18.374], [3.5, 0.91, 13.672], [4.223, 3.544, 18.581], [7.0, -0.04, 23.874], [1.702, 8.704, 21.909], [0.46, 1.706, 23.497], [7.0, 6.962, 23.886], [3.149, 1.814, 18.421], [7.0, 3.455, 23.881], [4.556, 3.46, 23.923], [4.051, -0.065, 18.395], [4.556, 6.954, 23.926], [4.235, 1.708, 22.11], [8.023, 6.886, 20.347], [8.122, -0.089, 20.204], [2.864, 3.61, 20.258], [0.316, -0.38, 19.453], [2.847, -0.159, 20.154], [5.705, 1.707, 23.503], [9.478, 8.706, 22.118], [1.179, 0.973, 15.969], [0.32, 3.784, 19.526], [6.671, 1.564, 19.902], [4.558, -0.041, 23.926], [6.951, 5.215, 21.926], [5.703, 8.706, 23.507], [2.954, 8.612, 18.21], [0.493, 6.937, 19.047], [4.111, 2.293, 15.124], [0.455, 5.207, 23.499], [9.232, -0.02, 18.261], [1.627, 8.622, 19.752], [8.118, 3.62, 20.243], [3.117, 6.956, 22.394], [5.699, 5.207, 23.507], [5.606, 3.308, 19.996], [5.543, 8.66, 14.466], [8.364, 6.958, 22.408], [8.165, 1.779, 18.491], [6.95, 8.708, 21.922], [1.664, 5.286, 19.767], [4.234, 5.208, 22.107], [9.812, 3.46, 23.928], [5.546, 8.881, 18.114], [1.753, 6.96, 23.873], [5.664, 1.326, 18.041], [9.48, 5.21, 22.114], [9.536, 6.717, 17.411], [6.85, 8.694, 19.786], [5.537, -0.092, 20.075], [3.12, 3.458, 22.391], [2.843, 6.958, 20.295], [8.38, 8.55, 18.267], [1.706, 1.709, 21.909], [8.273, 5.292, 18.418], [1.753, 3.454, 23.866], [9.316, 3.496, 18.246], [3.122, -0.043, 22.392], [8.368, 3.459, 22.406], [9.813, -0.042, 23.926], [9.482, 1.71, 22.114], [0.458, 8.704, 23.498], [7.868, 3.35, 16.466], [8.37, -0.042, 22.403], [1.753, -0.046, 23.862], [1.214, 9.668, 14.682], [4.336, 6.981, 18.315], [1.704, 5.213, 21.913], [9.811, 6.955, 23.93], [6.955, 1.712, 21.92], [6.714, 8.606, 16.259], [10.248, 4.812, 16.907], [6.967, 5.29, 19.842], [5.04, 3.314, 16.642], [6.4, 5.16, 16.062], [7.44, 7.854, 13.256], [0.012, 1.986, 14.852], [3.37, 0.359, 16.285], [4.815, 3.806, 13.92], [7.768, 0.109, 16.637], [0.133, 1.739, 17.736], [8.944, 8.862, 14.545], [0.579, 4.006, 14.999], [-0.151, 9.918, 16.64], [5.635, 7.004, 19.912], [7.896, 6.77, 16.224], [5.036, 6.836, 16.511], [1.431, 1.734, 19.691], [5.971, 1.371, 15.046], [3.052, 5.257, 18.258], [3.468, 9.105, 14.06], [6.867, 1.746, 16.576]]}, "notes_on_the_results": {"known_limit": "Where our DFT code holds a lanthanide's 4f shell in the core, it uses pslibrary's PAW files with an added f projector. That projector was set by agreement with VASP, so a repeat in VASP isn't wholly independent. "}, "run_times": ["melt and quench of 2 cells with the learned potential PET-MAD, 64 runs (166 atoms): 2,020 to 5,031 s each on 4 vCPUs (AMD EPYC, Intel Xeon).", "r²SCAN relaxation in our DFT code, 128 runs (166 atoms): 117 to 952 s each on 16 vCPUs (AMD EPYC, Intel Xeon).", "HSE06 single point in our DFT code, 4 runs (166 atoms): 514 to 1,185 s each on 16 vCPUs (AMD EPYC, Intel Xeon)."]}